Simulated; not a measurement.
{"formula": "Cu2InBSe4", "space_group": "I-4", "property": "relaxed structure and formation energy", "method": {"name": "r²SCAN", "program": "dft", "known_error": "On compounds other than oxides and halides in our tests, it missed measured formation enthalpies by 0.06 eV per atom and volumes by 1.6% on average. Its competing phases and elements may have used any of our builds. Put on one zero, their energies agreed within 0.13 meV per atom in nine of ten, but about one magnetic run in fifty ended in another state."}, "notes": ["A learned potential took the relaxation's first steps, and DFT finished it. No distortion of lower symmetry was looked for, except any that an order of spins or orbitals brings, so the crystal may be unstable against one.", "The hull is built from a list of measured and predicted phases of these elements, in the same method. Most of those were relaxed by a learned potential and then loosely by DFT, which in a few left the potential's cell as it was.", "In our tests the cohesive energies of 22 transition metals missed by 0.4 eV per atom on average, and a compound carries its elements' errors in proportion.", "A label such as Cu1 counts that element's sites, in the structure's order.", "Our list of phases has no other structure of this formula, so none was compared.", "r²SCAN puts Cu's and Ag's filled d levels too high, so such a compound's gap is typically 0.6 to 1.1 eV too narrow, and can close."], "values": {"formation_energy_eV_per_atom": -0.345, "energy_above_hull_meV_per_atom": 51, "cohesive_energy_eV_per_atom": 3.66, "band_gap_eV": 0.97, "gap_is_direct": true, "least_direct_gap_eV": 0.97, "density_g_per_cm3": 5.73, "volume_Å3_per_atom": 20.59, "magnetic_order": "none", "dimensions_of_bonding": 3, "is_polar": false, "nearest_neighbours_Å": {"B–Se": 2.09, "Cu–Se": 2.4, "In–Se": 2.59}, "neighbours": {"Cu1": "4 Se at 2.40 Å [CuSe₄ tetrahedron, angles 100 to 114°]", "Cu2": "4 Se at 2.46 Å [CuSe₄ tetrahedron, angles 103 to 123°]", "In": "4 Se at 2.59 Å [InSe₄ tetrahedron]", "B": "4 Se at 2.09 Å", "Se": "1 B at 2.09 Å, 2 Cu at 2.40 and 2.46 Å and 1 In at 2.59 Å"}, "shortest_distances_of_other_pairs_Å": {"Cu–Cu": 3.86, "Cu–In": 3.86}, "lowest_mixture_of_other_formulas": [{"formula": "Cu2InSe3", "space_group": "Cc", "share_of_atoms": 0.75, "formation_energy_eV_per_atom": -0.449, "structure_is_from": "OQMD"}, {"formula": "BSe", "space_group": "C2/m", "share_of_atoms": 0.25, "formation_energy_eV_per_atom": -0.238, "structure_is_from": "our own calculations"}], "energy_above_that_mixture_meV_per_atom": 51}, "structure": {"cell": {"a": 5.515, "c": 10.827}, "sites": [["Cu", "2a", 0, 0, 0], ["Cu", "2c", 0, 0.5, 0.25], ["In", "2b", 0, 0, 0.5], ["B", "2d", 0, 0.5, 0.75], ["Se", "8g", 0.2059, 0.2615, 0.8579]], "relaxed_in": "r²SCAN", "before_relaxation": {"source": "a calculated one from the Open Quantum Materials Database", "space_group": "I-4", "cell": {"a": 5.56, "c": 10.965}, "sites": [["Cu", "2a", 0, 0, 0], ["Cu", "2c", 0, 0.5, 0.25], ["In", "2b", 0, 0, 0.5], ["B", "2d", 0, 0.5, 0.75], ["Se", "8g", 0.2049, 0.2615, 0.8573]]}}, "notes_on_the_results": {"notes": ["Through its 4 Se, each Cu shares corners with 4 Cu (Cu–Se–Cu 105°), 4 In and 4 B. Through its 4 Se, In shares corners with 8 Cu and 4 B. Through its 4 Se, B shares corners with 8 Cu and 4 In.", "The formation energy is relative to fcc Cu, tetragonal In, α-rhombohedral B and trigonal Se.", "No moments survive from a start with parallel spins.", "The band gap is direct, at Γ."]}, "run_times": {"relaxation_and_ground_state": ["The learned potential PET-MAD, first guess at the structure, which DFT may not use (8 atoms): 10 s on 4 vCPUs (Intel Xeon).", "r²SCAN single point, 3 runs (8 atoms): from 10 s (245 k-points) to 19 s (4×4×4 k-mesh, spin-polarised) on 4 vCPUs (Intel Xeon), summing to 43 s.", "r²SCAN relaxation (8 atoms, 128 k-points, 4 steps): 11 s on 4 vCPUs (AMD EPYC 9R45).", "r²SCAN single point with band energies, 2 runs (8 atoms, 128 k-points): 12 s (bands at 3 k-points) and 29 s (bands at 126 k-points) on 4 vCPUs (Intel Xeon).", "Together these used 7.0 vCPU-minutes."]}}